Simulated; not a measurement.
{"formula": "Ca2RhGe", "space_group": "Amm2", "property": "orbital make-up of the electronic states", "method": {"name": "r²SCAN, with Löwdin's projections of the states", "program": "our DFT code", "known_error": "In our tests on 61 crystals, our DFT code and VASP agreed within 0.05 eV on a centre and 1 point on a share nine times in ten, but another choice of orbitals often changes a share by 10 to 60% of itself, and typically moves a centre by 0.1 eV, or by 0.3 for an early metal's d and 0.7 for a metal's p."}, "notes": ["Our DFT code projects the states on free atoms' orbitals, made orthogonal by Löwdin's method, and our own script averages over energy, so counts and shares are approximate.", "A shell's centre is the mean energy of the middle 80% of its filled states, over all its element's atoms, and its marks are the means around their 10% and 90% points. Its count includes its share of the bonds, so a formally empty shell has one too.", "Energies are from the Fermi level, and states are counted down to −12 eV, or −17 for Ge 4s and Ge 4p. A shell may have gaps between its marks, so its centre is a mean and needn't be a level. Weight in a distant band can pull a mark far out, and the centre too.", "Densities of states are of both spins, and are converged to about 5%, except beside narrow peaks and in dips. Those at the Fermi level are averaged over about 0.1 eV, so beside a steep edge they take in its tail.", "The rest of the states lies in shells that aren't named, such as most elements' outer s, or in no orbital, as between the atoms. Most metals' empty p shells aren't projected on, so their neighbours' counts and shares take in part of that weight.", "The empty d shell of Ca is projected on for the shares, and not for the counts.", "The d shell of Ca is wide enough to take in part of the neighbours' states, so its weight at the Fermi level can be too high."], "structure": {"cell": {"a": 4.203, "b": 4.482, "c": 10.354}, "sites": [["Ca", "2a", 0, 0, 0], ["Ca", "2b", 0.5, 0, 0.2864], ["Rh", "2a", 0, 0, 0.7], ["Ge", "2b", 0.5, 0, 0.5884]], "relaxed_in": "r²SCAN", "starting_structure": "a calculated one from the Alexandria database"}, "values": {"filled_shells": {"Rh 4d": {"electrons_per_atom": 8.8, "centre_eV": -2.19, "lower_mark_eV": -3.5, "upper_mark_eV": -1.1}, "Ge 4s": {"electrons_per_atom": 1.6, "centre_eV": -8.7, "lower_mark_eV": -9.2, "upper_mark_eV": -4.8}, "Ge 4p": {"electrons_per_atom": 3.6, "centre_eV": -2.53, "lower_mark_eV": -3.8, "upper_mark_eV": -0.4}}, "states_at_the_fermi_level_per_eV_per_atom": 0.52, "mean_states_per_eV_per_atom_in_ranges_from_the_fermi_level": {"−1.5 to 0 eV": 0.63, "−0.3 to 0 eV": 0.54, "0 to 0.3 eV": 0.55, "0 to 1.5 eV": 0.63}, "shares_at_the_fermi_level_percent": {"Ge 4p": 31, "Ca 3d": 28, "Rh 4d": 25, "Ge 4s": 1, "the rest": 16}, "states_at_the_fermi_level_per_eV_per_atom_of_its_element": {"Ca 3d": 0.29, "Rh 4d": 0.53, "Ge 4s": 0.015, "Ge 4p": 0.64}}, "ground_state": {"method": "r²SCAN", "program": "our DFT code", "energy_above_hull_meV_per_atom": 90, "magnetic_order": "none"}, "notes_on_the_results": {"notes": ["Within 1.5 eV of the Fermi level the density of states, per eV and atom and averaged over about 0.1 eV, is highest (1.23) at the lower end of that range. Within 1.5 eV of the Fermi level it is lowest (0.34) at −0.70 eV."]}, "run_times": {"this_property": ["Our DFT code, r²SCAN single point with density of states, 2 runs (4 atoms, 9×9×9 k-mesh, 16×16×16 k-mesh for the density of states): 18 to 19 s each on 16 vCPUs (AMD EPYC).", "Of these, the runs added for the analysis of the shells (methods run: r²SCAN) used 5.1 vCPU-minutes.", "Of these, the runs added for the analysis of the Fermi level (methods run: r²SCAN) used 4.8 vCPU-minutes.", "A calculation may also rest on runs that weren't added for it."]}}